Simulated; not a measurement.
{"stack": "amorphous Al₂O₃ on monolayer MoS₂", "model": "The clean cell has 210 atoms and is 12.7 × 11.0 Å in the plane. It repeats 6 Å of monolayer MoS₂ and 13 Å of amorphous Al₂O₃, with no vacuum. The periodic stack alternates unstrained monolayer MoS₂ with amorphous Al₂O₃, whose outermost O atoms are 11 Å apart, across van der Waals gaps. The oxide's faces have 2.9 hydroxyl groups per nm². The oxide was melted and quenched alone, between flat walls, on the learned potential NEP89, and then annealed on the learned potential PET-MAD, while a restraint kept the film from polarising along the normal. This one was chosen from 8 that r²SCAN+rVV10 relaxed, by their energies, gaps, built-in fields and odd coordinations. r²SCAN+rVV10 aged it by keeping whichever of 168 local disturbances lowered it, and relaxed its atoms and its period. It is one model of many possible local structures. The disorder of so small a cell leaves a built-in field of about 0.4 V/nm in the film, in HSE06, which shifts its levels with depth.", "method": "Plane-wave PAW DFT, with waves that fade out about a cutoff of 510 eV and end at 561, the one k-point (¼, ¼, ¼) and 0.01 eV of Gaussian smearing. The meta-GGA r²SCAN and the screened hybrid HSE06 each relaxed all the atoms, at a fixed lattice. In this stack r²SCAN has rVV10 and HSE06 has D3(BJ), and the others have no dispersion. A layer's band edges are calculated apart, in the same functional on a k-mesh, and lined up by the potential at its inner atoms. They are the bulk material's, and lack a thin layer's confinement, though a monolayer's are those of the lone sheet. A crystal's have r²SCAN's shift from spin–orbit coupling, which nothing else has, and a glass's lie in the tails of its bands. The edges of MoS₂ are its lone monolayer's, over the whole zone and with r²SCAN's shift from spin–orbit coupling. The edges of amorphous Al₂O₃ are the mean highest filled and lowest empty levels of 6 bulk cells of about 110 atoms. They lie in its bands' tails, lack spin–orbit coupling, and in HSE06 scatter by 0.16 and 0.10 eV. Learned potentials quenched those cells, which were picked from more for a low energy and a wide gap, and DFT relaxed them.", "known_errors": "Against 36 measured valence offsets at insulators, HSE06 was 0.73 eV off on average (36% of their size), mostly too low. That missed our marks, but beat predicting no change between like cases. Against 21 measured barriers for electrons, counted from either edge of the channel, HSE06 was 0.62 eV off on average (19% of their size). That missed our marks, but beat predicting no change between like cases. Laboratories differ by over 1 eV on several of these pairs, and many samples have an interlayer that these stacks lack. This stack's HSE06 barrier for holes from MoS₂ into amorphous Al₂O₃, as a mean over its interfaces, is 2.48 eV (75%) under one laboratory's measurement, which was probably on sapphire. So small an interface with a glass has a dipole of its own: over the unstrained models of SiO₂ on Si(001), HSE06's barrier for holes runs from 3.4 to 4.1 eV, a range of 18%.", "band_offsets": [{"at": "interface 1, monolayer MoS₂ under amorphous Al₂O₃", "from": "monolayer MoS₂", "into": "amorphous Al₂O₃", "barrier for holes, eV": {"HSE06": 0.54, "HISS": 1.06, "TASK": 0.03, "r²SCAN": 0.01}, "barrier for electrons, eV": {"HSE06": 2.78, "HISS": 3.31, "TASK": 4.33, "r²SCAN": 2.55}}, {"at": "interface 2, monolayer MoS₂ over amorphous Al₂O₃", "from": "monolayer MoS₂", "into": "amorphous Al₂O₃", "barrier for holes, eV": {"HSE06": 1.13, "HISS": 1.66, "TASK": 0.59, "r²SCAN": 0.65}, "barrier for electrons, eV": {"HSE06": 2.19, "HISS": 2.7, "TASK": 3.77, "r²SCAN": 1.91}}], "layers": [{"material": "monolayer MoS₂", "heights_angstrom": [0.0, 6.2], "monolayer_gap_eV": {"HSE06": 2.12, "HISS": 2.14, "TASK": 1.76, "r²SCAN": 1.73}, "HSE06's slope of an electron's energy along z, eV/nm, by a fit that is drawn towards zero where the sites scatter": 0.03}, {"material": "amorphous Al₂O₃", "heights_angstrom": [6.2, 19.6], "bulk_gap_eV": {"HSE06": 5.44, "HISS": 6.51, "TASK": 6.12, "r²SCAN": 4.29}, "HSE06's slope of an electron's energy along z, eV/nm, by a fit that is drawn towards zero where the sites scatter": -0.45}], "this_cell's_own_gap_at_its_k_point_eV": {"HSE06": 2.29, "HISS": 2.39, "TASK": 1.84, "r²SCAN": 1.91}, "structure_in_HSE06": {"lattice_angstrom": [[12.69, 0.0, 0.0], [0.0, 10.99, 0.0], [0.0, 0.0, 19.606]], "symbols": ["Mo", "S", "S", "S", "S", "Mo", "S", "S", "Mo", "S", "S", "Mo", "S", "S", "S", "S", "Mo", "S", "S", "Mo", "S", "S", "Mo", "S", "S", "Mo", "S", "S", "Mo", "S", "S", "Mo", "S", "S", "Mo", "S", "S", "Mo", "S", "S", "Mo", "Mo", "S", "S", "Mo", "S", "S", "Mo", "Al", "Al", "Al", "Al", "Al", "Al", "Al", "Al", "Al", "Al", "Al", "Al", "Al", "Al", "Al", "Al", "Al", "Al", "Al", "Al", "Al", "Al", "Al", "Al", "Al", "Al", "Al", "Al", "Al", "Al", "Al", "Al", "Al", "Al", "Al", "Al", "Al", "Al", "Al", "Al", "Al", "Al", "Al", "Al", "Al", "Al", "Al", "Al", "Al", "Al", "Al", "Al", "Al", "Al", "Al", "Al", "Al", "Al", "Al", "Al", "O", "O", "O", "O", "O", "O", "O", "O", "O", "O", "O", "O", "O", "O", "O", "O", "O", "O", "O", "O", "O", "O", "O", "O", "O", "O", "O", "O", "O", "O", "O", "O", "O", "O", "O", "O", "O", "O", "O", "O", "O", "O", "O", "O", "O", "O", "O", "O", "O", "O", "O", "O", "O", "O", "O", "O", "O", "O", "O", "O", "O", "O", "O", "O", "O", "O", "O", "O", "O", "O", "O", "O", "O", "O", "O", "O", "O", "O", "O", "O", "O", "O", "O", "O", "O", "O", "O", "O", "O", "O", "O", "O", "O", "O", "H", "H", "H", "H", "H", "H", "H", "H"], "positions_angstrom": [[11.5, 0.81, 3.12], [0.4, 1.73, 4.65], [0.38, 1.75, 1.62], [11.49, 4.51, 4.63], [11.51, 4.48, 1.56], [2.0, 0.82, 3.1], [3.58, 1.72, 4.63], [3.58, 1.73, 1.56], [0.4, 3.58, 3.13], [2.0, 4.49, 4.65], [1.98, 4.47, 1.59], [11.51, 6.31, 3.08], [0.4, 7.22, 4.63], [0.41, 7.22, 1.55], [11.51, 9.96, 4.64], [11.48, 9.97, 1.57], [5.16, 0.81, 3.1], [6.74, 1.73, 4.64], [6.75, 1.73, 1.56], [3.58, 3.56, 3.11], [5.16, 4.47, 4.65], [5.16, 4.47, 1.56], [1.99, 6.31, 3.1], [3.58, 7.22, 4.64], [3.58, 7.21, 1.56], [0.39, 9.05, 3.09], [1.98, 9.95, 4.59], [2.01, 9.96, 1.57], [8.33, 0.81, 3.1], [9.91, 1.74, 4.63], [9.92, 1.73, 1.57], [6.75, 3.56, 3.1], [8.33, 4.47, 4.64], [8.33, 4.47, 1.56], [5.16, 6.3, 3.1], [6.75, 7.22, 4.64], [6.75, 7.22, 1.57], [3.59, 9.04, 3.1], [5.16, 9.97, 4.64], [5.17, 9.97, 1.56], [9.92, 3.57, 3.1], [8.33, 6.3, 3.1], [9.92, 7.22, 4.63], [9.91, 7.23, 1.56], [6.75, 9.05, 3.1], [8.33, 9.97, 4.65], [8.33, 9.97, 1.56], [9.91, 9.06, 3.11], [8.56, 1.39, 9.4], [7.11, 1.25, 13.6], [5.25, 3.59, 8.41], [2.52, 9.36, 8.48], [5.6, 8.07, 17.16], [8.86, 3.12, 12.06], [7.09, 0.02, 16.62], [8.13, 5.71, 14.09], [1.99, 3.83, 17.59], [4.45, 4.33, 16.23], [8.95, 7.13, 11.31], [11.54, 6.39, 10.75], [0.76, 1.54, 12.91], [0.28, 10.95, 15.1], [12.01, 9.86, 8.23], [11.27, 2.02, 8.18], [3.43, 7.55, 11.64], [3.16, 10.83, 13.86], [3.4, 5.59, 14.0], [10.05, 9.79, 16.0], [1.38, 0.79, 17.67], [5.53, 8.72, 9.38], [6.85, 5.6, 11.78], [3.21, 2.71, 13.61], [5.64, 9.95, 11.74], [12.61, 2.83, 15.38], [10.56, 9.11, 13.01], [0.59, 8.83, 10.91], [4.01, 4.44, 11.11], [7.5, 9.14, 14.73], [0.47, 7.16, 13.12], [6.22, 1.91, 10.86], [7.12, 5.5, 16.57], [12.02, 4.87, 8.12], [8.24, 10.09, 11.08], [4.11, 1.44, 16.4], [7.13, 6.07, 8.61], [9.93, 4.34, 16.02], [11.23, 0.28, 10.81], [0.78, 7.12, 8.31], [12.55, 8.38, 15.97], [10.25, 7.53, 8.19], [3.96, 6.4, 8.78], [9.87, 1.39, 16.66], [10.97, 4.93, 13.08], [4.92, 8.41, 14.15], [2.9, 9.53, 16.49], [7.05, 2.75, 16.56], [5.17, 0.6, 8.7], [10.34, 1.04, 13.7], [11.8, 3.26, 10.68], [10.16, 7.12, 15.73], [1.02, 4.43, 13.09], [2.21, 4.04, 8.48], [3.14, 0.13, 10.95], [6.1, 3.81, 13.68], [1.35, 1.3, 8.24], [2.65, 6.61, 17.09], [0.07, 5.64, 15.65], [1.62, 2.37, 10.66], [3.86, 4.78, 8.12], [5.94, 4.08, 17.03], [3.92, 10.34, 12.42], [12.1, 7.15, 14.65], [4.36, 3.88, 14.47], [3.68, 9.5, 14.92], [10.12, 7.2, 9.89], [2.62, 1.66, 12.15], [9.18, 8.82, 11.83], [7.61, 6.18, 10.31], [9.37, 0.03, 10.16], [7.07, 0.17, 11.99], [4.73, 2.03, 7.79], [10.57, 3.52, 12.02], [5.98, 9.78, 17.67], [1.09, 5.33, 8.07], [5.27, 3.38, 10.2], [6.84, 1.07, 9.13], [0.76, 8.87, 7.87], [1.57, 5.88, 14.13], [10.88, 1.92, 9.93], [12.2, 4.34, 14.3], [3.71, 6.15, 10.53], [0.36, 10.85, 18.68], [11.73, 9.75, 14.91], [11.67, 6.56, 7.7], [0.16, 0.93, 11.39], [11.4, 3.5, 7.33], [0.51, 2.75, 9.21], [0.98, 7.0, 16.59], [6.23, 9.02, 13.17], [0.25, 7.3, 10.01], [2.63, 5.29, 18.19], [10.82, 2.82, 16.22], [0.7, 4.11, 16.46], [6.89, 9.34, 10.24], [9.48, 8.65, 14.45], [8.53, 6.88, 7.72], [12.07, 8.41, 12.31], [12.58, 5.69, 12.24], [8.04, 2.57, 10.63], [1.77, 7.92, 12.13], [1.42, 0.03, 13.79], [10.57, 9.12, 7.66], [7.73, 4.31, 12.67], [11.59, 4.81, 9.85], [5.9, 2.27, 12.62], [1.17, 9.63, 16.19], [10.91, 8.34, 16.75], [6.64, 4.56, 8.01], [2.17, 9.64, 10.24], [3.75, 1.3, 14.65], [8.18, 1.44, 17.12], [5.76, 1.31, 16.86], [4.56, 9.89, 8.43], [10.59, -0.01, 17.46], [6.58, 5.24, 14.79], [11.03, 5.67, 16.38], [2.74, 7.56, 8.33], [12.36, 0.63, 7.84], [3.03, 0.2, 17.19], [8.5, 6.56, 15.69], [3.66, 5.85, 15.8], [6.97, 10.9, 14.78], [5.33, 4.96, 12.29], [1.49, 2.86, 14.13], [4.02, 7.13, 13.32], [9.66, 4.79, 14.29], [4.66, 8.56, 10.89], [2.64, 3.74, 10.17], [9.8, 0.43, 15.2], [0.52, 1.29, 16.25], [10.66, 10.82, 12.49], [12.04, 9.9, 10.01], [2.37, 1.09, 9.68], [0.51, 3.24, 11.84], [7.76, 6.79, 12.73], [6.9, 2.61, 14.8], [3.38, 3.01, 16.81], [3.66, 8.14, 17.29], [8.27, 9.62, 16.4], [4.87, 0.53, 10.51], [2.26, 2.61, 7.37], [1.56, 2.37, 18.55], [2.28, 10.88, 7.47], [6.04, 8.25, 15.47], [10.25, 6.22, 12.1], [8.85, 1.8, 13.19], [6.35, 6.65, 17.64], [2.89, 4.37, 12.64], [9.47, 1.63, 7.87], [12.02, 1.55, 14.08], [8.36, 4.13, 16.76], [5.62, 7.13, 8.59], [9.07, 1.97, 7.07], [3.22, 2.31, 7.33], [8.35, 6.97, 6.78], [1.98, 10.62, 6.6], [0.61, 10.05, 19.14], [11.36, 10.85, 18.04], [1.03, 2.38, 19.36], [5.48, 10.2, 18.37]]}, "run_times": ["r²SCAN relaxation (210 atoms): 71 s on 16 vCPUs (AMD EPYC).", "r²SCAN single point with a search for lower states in the DFT code (210 atoms): 210 s on 16 vCPUs (AMD EPYC).", "HSE06 relaxation (210 atoms): 489 s on 16 vCPUs (AMD EPYC).", "HSE06 single point with a search for lower states in the DFT code (210 atoms): 40 s on one H200.", "HISS single point with a search for lower states in the DFT code (210 atoms): 93 s on one H200.", "TASK single point with a search for lower states in the DFT code (210 atoms): 315 s on 16 vCPUs (AMD EPYC)."]}